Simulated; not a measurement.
{"formula": "CsRb3Cr2O8", "space_group": "P-3m1", "property": "relaxed structure and formation energy", "method": {"name": "r²SCAN", "program": "dft", "known_error": "On oxides and halides in our tests, it missed measured formation enthalpies by 0.07 eV per atom and volumes by 1% on average. Its competing phases and elements may have used any of our builds. Put on one zero, their energies agreed within 0.13 meV per atom in nine of ten, but about one magnetic run in fifty ended in another state."}, "notes": ["A learned potential took the relaxation's first steps, and DFT finished it. No distortion of lower symmetry was looked for, except any that an order of spins or orbitals brings, so the crystal may be unstable against one.", "The hull is built from a list of measured and predicted phases of these elements, in the same method. Most of those were relaxed by a learned potential and then loosely by DFT, which in a few left the potential's cell as it was.", "In our tests the cohesive energies of 22 transition metals missed by 0.4 eV per atom on average, and a compound carries its elements' errors in proportion.", "A label such as Rb1 counts that element's sites, in the structure's order.", "The formation energy is relative to bcc Cs, bcc Rb, antiferromagnetic bcc Cr and O₂ molecules.", "Our list of phases has no other structure of this formula, so none was compared.", "In a chromate or an alkali metal's vanadate, the gap in r²SCAN can be too wide, as four were by 15 to 23% in our tests."], "structure": {"cell": {"a": 6.09, "c": 9.133}, "sites": [["Cs", "1a", 0, 0, 0], ["Rb", "1b", 0, 0, 0.5], ["Rb", "2d", "1/3", "2/3", 0.227], ["Cr", "2d", "1/3", "2/3", 0.6972], ["O", "2d", "1/3", "2/3", 0.5192], ["O", "6i", 0.1862, 0.8138, 0.7579]], "relaxed_in": "r²SCAN", "before_relaxation": {"source": "a calculated one from the Alexandria database", "space_group": "P-3m1", "cell": {"a": 6.245, "c": 9.244}, "sites": [["Cs", "1a", 0, 0, 0], ["Rb", "1b", 0, 0, 0.5], ["Rb", "2d", "1/3", "2/3", 0.2324], ["Cr", "2d", "1/3", "2/3", 0.7031], ["O", "2d", "1/3", "2/3", 0.524], ["O", "6i", 0.1874, 0.8126, 0.7631]]}}, "values": {"formation_energy_eV_per_atom": -2.099, "energy_above_hull_meV_per_atom": 54, "cohesive_energy_eV_per_atom": 4.43, "band_gap_eV": 3.37, "gap_is_direct": false, "least_direct_gap_eV": 3.46, "density_g_per_cm3": 3.52, "volume_Å3_per_atom": 20.96, "magnetic_order": "none", "dimensions_of_bonding": 3, "is_polar": false, "nearest_neighbours_Å": {"Cr–O": 1.63, "Rb–O": 2.67, "Cs–O": 2.96}, "neighbours": {"Cs": "6 O at 2.96 Å", "Rb1": "12 O (6 at 3.07 and 6 at 3.52 Å)", "Rb2": "7 O (1 at 2.67 and 6 at 3.06 Å)", "Cr": "4 O (1 at 1.63 and 3 at 1.65 Å) [CrO₄ tetrahedron]", "O1": "1 Cr at 1.63 Å and 4 Rb (1 at 2.67 and 3 at 3.52 Å)", "O2": "1 Cr at 1.65 Å, 1 Cs at 2.96 Å and 3 Rb (2 at 3.06 and 1 at 3.07 Å)"}, "shortest_distances_of_other_pairs_Å": {"Rb–Cr": 3.58}, "lowest_mixture_of_other_formulas": [{"formula": "Rb2CrO4", "space_group": "Pnma", "share_of_atoms": 0.75, "formation_energy_eV_per_atom": -2.148, "structure_is_from": "the Materials Project"}, {"formula": "Cs2CrO4", "space_group": "Pnma", "share_of_atoms": 0.25, "formation_energy_eV_per_atom": -2.168, "structure_is_from": "the Materials Project"}], "energy_above_that_mixture_meV_per_atom": 54}, "notes_on_the_results": {"notes": ["No moments survive from a start with parallel spins.", "The band gap is indirect, from Γ to M. The least direct gap lies at a point near k = (0.44, 0, 0.16). Here k is in the reciprocal axes of the conventional cell."]}, "run_times": {"relaxation_and_ground_state": ["The learned potential PET-OMat, first guess at the structure, which DFT may not use (14 atoms): 7 s on 4 vCPUs (AMD EPYC).", "r²SCAN single point, 2 runs (14 atoms): 9 s (144 k-points) and 22 s (36 k-points, spin-polarised) on 4 vCPUs.", "r²SCAN relaxation (14 atoms, 36 k-points, 7 steps): 18 s on 4 vCPUs (Intel Xeon).", "r²SCAN single point with band energies, 3 runs (14 atoms, 36 k-points): from 7 s (bands at 21 k-points) to 18 s (bands at 46 k-points) on 4 vCPUs, summing to 38 s.", "Together these used 6.3 vCPU-minutes."]}}